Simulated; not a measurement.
{"formula": "Ni5Ga", "space_group": "Cmmm", "property": "relaxed structure and formation energy", "method": {"name": "r²SCAN", "program": "dft", "known_error": "On magnetic metals in our tests, it missed measured formation enthalpies by 0.08 eV per atom and volumes by 2% on average. Its competing phases and elements may have used any of our builds. Put on one zero, their energies agreed within 0.13 meV per atom in nine of ten, but about one magnetic run in fifty ended in another state."}, "notes": ["A learned potential took the relaxation's first steps, and DFT finished it. No distortion of lower symmetry was looked for, except any that an order of spins or orbitals brings, so the crystal may be unstable against one.", "The hull is built from a list of measured and predicted phases of these elements, in the same method. Most of those were relaxed by a learned potential and then loosely by DFT, which in a few left the potential's cell as it was.", "In our tests the cohesive energies of 22 transition metals missed by 0.4 eV per atom on average, and a compound carries its elements' errors in proportion.", "The states at the Fermi level are averaged over about 0.1 eV.", "A label such as Ni1 counts that element's sites, in the structure's order.", "The formation energy is relative to ferromagnetic fcc Ni and α-Ga.", "Our list of phases has no other structure of this formula, so none was compared.", "r²SCAN can give a metal moments that are too large, or that the real one lacks, and can choose the wrong order."], "values": {"formation_energy_eV_per_atom": -0.168, "energy_above_hull_meV_per_atom": 17, "cohesive_energy_eV_per_atom": 4.52, "band_gap_eV": 0.0, "states_at_fermi_level_per_eV_per_atom": 0.74, "unenhanced_sommerfeld_coefficient_mJ_per_K2_per_mol_of_atoms": 1.74, "density_g_per_cm3": 9.24, "volume_Å3_per_atom": 10.88, "magnetic_order": "ferromagnetic", "kind_of_order_is_decided_in_this_method": true, "net_moment_μB_per_formula_unit": 2.28, "dimensions_of_bonding": 3, "is_polar": false, "nearest_neighbours_Å": {"Ni–Ni": 2.45, "Ni–Ga": 2.49}, "neighbours": {"Ni1": "8 Ni (4 at 2.49 and 4 at 2.51 Å) and 4 Ga at 2.49 Å [cuboctahedron]", "Ni2": "10 Ni (4 at 2.45, 4 at 2.49 and 2 at 2.51 Å) and 2 Ga at 2.50 Å [cuboctahedron]", "Ni3": "10 Ni (2 at 2.45, 2 at 2.47 and 6 at 2.49 Å) and 2 Ga at 2.50 Å [cuboctahedron]", "Ga": "12 Ni (4 at 2.49 and 8 at 2.50 Å) [cuboctahedron]"}, "shortest_distances_of_other_pairs_Å": {"Ga–Ga": 3.51}, "lowest_mixture_of_other_formulas": [{"formula": "Ni3Ga", "space_group": "Pm-3m", "share_of_atoms": 0.667, "formation_energy_eV_per_atom": -0.278, "structure_is_from": "the Materials Project"}, {"formula": "Ni", "share_of_atoms": 0.333}], "energy_above_that_mixture_meV_per_atom": 17}, "structure": {"cell": {"a": 3.543, "b": 10.493, "c": 3.513}, "sites": [["Ni", "2a", 0, 0, 0], ["Ni", "4i", 0, 0.3307, 0], ["Ni", "4j", 0, 0.1678, 0.5], ["Ga", "2c", 0.5, 0, 0.5]], "relaxed_in": "r²SCAN", "before_relaxation": {"source": "a calculated one from the Alexandria database", "space_group": "Cmmm", "cell": {"a": 3.587, "b": 10.566, "c": 3.567}, "sites": [["Ni", "2a", 0, 0, 0], ["Ni", "4i", 0, 0.3306, 0], ["Ni", "4j", 0, 0.1679, 0.5], ["Ga", "2c", 0.5, 0, 0.5]]}}, "notes_on_the_results": {"notes": ["The relaxed crystal is itself among the listed phases, one from Alexandria."]}, "run_times": {"relaxation_and_ground_state": ["The learned potential PET-OMat, first guess at the structure, which DFT may not use (6 atoms): 8 s on 4 vCPUs (AMD EPYC).", "r²SCAN single point (6 atoms, 160 k-points, spin-polarised): 9 s on 4 vCPUs (AMD EPYC).", "r²SCAN relaxation, 3 runs (spin-polarised): from 10 s (6 atoms, 576 k-points, 5 steps) to 20 s (12 atoms, 324 k-points, 6 steps) on 16 vCPUs (AMD EPYC), summing to 45 s.", "r²SCAN single point, 10 runs (6 atoms): from 8 s (672 k-points, light settings) to 32 s (1,344 k-points, spin-polarised) on 4 vCPUs (AMD EPYC), summing to 3.1 min.", "r²SCAN single point, 22 runs (12 atoms, spin-polarised): from 10 s (336 k-points, light settings) to 30 s (378 k-points, light settings) on 16 vCPUs (AMD EPYC), summing to 5.6 min.", "r²SCAN single point with band energies (6 atoms, 1,344 k-points, bands at 532 k-points, spin-polarised): 22 s on 16 vCPUs (AMD EPYC).", "Together these used 2.0 vCPU-hours."]}}